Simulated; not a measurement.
{"formula": "Rb10SrSn12", "space_group": "I-43m", "property": "lattice thermal conductivity", "of": {"temperature_K": 600}, "method": {"name": "the phonons' Boltzmann equation with three-phonon, four-phonon and isotope scattering, and wave-like tunnelling between branches, on forces from r²SCAN", "program": "The DFT code, phono3py 4.13 and FourPhonon 1.3, with our own scripts for the force constants", "known_error": "In our tests near 300 K, some in PBEsol, crystals that were too anharmonic for this method or had imaginary modes came out at 0.3 to 4 times the measured value."}, "notes": ["The crystal is taken as perfectly ordered, and any mixing of its elements on one kind of site, as in a solid solution, would usually lower the conductivity, and greatly if their masses differ widely.", "An element's sites are numbered in the order in which the structure lists them.", "Wavevectors q are in the reciprocal axes of the conventional cell.", "The values leave out spin–orbit coupling.", "The remaining notes are on the crystal's structure and ground state.", "The gap in r²SCAN is typically 20 to 30% too narrow, by our tests."], "caution": "Some of these results are doubtful; see the notes after them.", "structure": {"cell": {"a": 12.454}, "sites": [["Rb", "8c", 0.2032, 0.2032, 0.2032], ["Rb", "12d", 0.25, 0.5, 0], ["Sr", "2a", 0, 0, 0], ["Sn", "24g", 0.0835, 0.0835, 0.744]], "relaxed_in": "r²SCAN", "starting_structure": "a guess, made by putting other elements into another crystal's structure, and relaxing or resizing it with learned potentials"}, "values": {"conductivity_W_per_m_K": null}, "ground_state": {"method": "r²SCAN", "program": "dft", "energy_above_hull_meV_per_atom": 0, "magnetic_order": "none"}, "notes_on_the_results": {"notes": ["The conductivity isn't settled, since in displacements as large as thermal motion's at 600 K the cubic forces are 33.3% of the harmonic ones, and we trust force constants of the lattice at rest only up to 30%. The fitted force constants give no imaginary phonon.", "Its phonons' widths are on average 10.3% of their frequencies, where we trust this perturbation theory only up to 8%. The solution itself came to 0.27 W/(m K), as a mean over directions. That and the figures below may be far off, and count as no values. In our tests, crystals that were too anharmonic mostly came out at 0.4 to 0.9 times their measured conductivities, but CuI at 4 times. The force constants were fitted to the forces in 48 randomly displaced supercells, with Born charges found by perturbation theory with r²SCAN.", "The heat capacity is 0.98 MJ/(m³ K). In displacements as large as classical thermal motion's, the cubic forces are 33% of the harmonic ones. The strongest bonds set that figure, which says little of a loosely held atom. Over all the modes, most of which carry little heat, the phonons' widths are on average 10.3% of their frequencies. Four-phonon collisions make 14% of the scattering of those that carry the heat.", "Half of the heat is carried by phonons below 15 cm⁻¹, and nine tenths below 41, in a spectrum that reaches 151 and whose widest gap runs from 116 to 138. Half is carried by free paths of over 14 nm, in modes that hold 0.33% of the heat capacity. Half is carried by phonons that are faster than 1.3 km/s, and half by those that live longer than 10 ps. These medians follow whichever modes still carry the heat, so more scattering can raise them.", "By frequency, in steps of 10 cm⁻¹ from zero, the shares of the heat are 22, 47, 13, 8, 3, 3 and 2%, with 3% above 70. By branch, counted from the lowest at each wavevector, the first 6 carry 26, 24, 28, 4, 3 and 1%, and the other 63 together 15%.", "These are the 8 modes with the largest shares of the heat on this mesh of 343 wavevectors, each with its number of equivalent wavevectors, its frequency, speed and lifetime, and their joint share: branch 3 at q = (1/7, 1/7, 0), ×12, 15 cm⁻¹, 2.6 km/s, 13 ps, 17.1%; branch 1 at q = (1/7, 1/7, 0), ×12, 7 cm⁻¹, 1.2 km/s, 40 ps, 11.3%; branch 2 at q = (1/7, 1/7, 0), ×12, 9 cm⁻¹, 1.6 km/s, 21 ps, 10.6%; branch 3 at q = (2/7, 1/7, 1/7), ×24, 25 cm⁻¹, 2.2 km/s, 4.2 ps, 5.6%; branch 2 at q = (2/7, 1/7, 1/7), ×24, 14 cm⁻¹, 1.4 km/s, 10 ps, 5.4%; branch 1 at q = (2/7, 1/7, 1/7), ×24, 13 cm⁻¹, 1.3 km/s, 11 ps, 5.0%; branch 3 at q = (2/7, 0, 0), ×6, 19 cm⁻¹, 2.3 km/s, 7.8 ps, 3.2%; branch 1 at q = (3/7, 2/7, 1/7), ×48, 18 cm⁻¹, 1.1 km/s, 5.0 ps, 2.6%. The modes nearest Γ also stand for the longer waves that the mesh misses, so their shares, and those of the lowest frequencies, depend on the mesh.", "It would be 9% higher without four-phonon scattering, 1% higher with one isotope of each element, and the same by relaxation times. Tunnelling between modes gives 46% of it, or 0.13 W/(m K), which is left out of the shares of the heat above. Our own correction for the longest sound waves, which phono3py's mesh samples poorly, gives 11% of the conductivity. In grains of 100 nm, whose walls scatter every phonon, it is 0.25 W/(m K), or 93% as much. That includes 0.13 W/(m K) of tunnelling, which was calculated again with the walls' scattering added to the modes' widths. Of the heat in those grains, tunnelling aside, half is carried below 17 cm⁻¹ and nine tenths below 48, and the lowest three branches carry 73%. Tunnelling isn't calculated again for the mean values without four-phonon scattering and with one isotope of each element, but is held at 0.13 W/(m K).", "By the fitted force constants, the lowest optical mode at Γ is 30 cm⁻¹, with 91% of its kinetic energy on Rb (91% on Rb2); and the lowest mode of the waves that double the cell, at H, is 16 cm⁻¹, with 69% of its kinetic energy on Sn and 31% on Rb (21% on Rb2 and 11% on Rb1). Under 40 cm⁻¹ the fit can be off by tens of cm⁻¹, and can hide a weak instability. A mode can be low because its atoms are heavy, so these shares needn't show which atom is held most loosely.", "At 600 K its phonons are strongly damped. Heat then also shifts their frequencies, which is left out, and can change the value by a third or more.", "A separate calculation of its harmonic spectrum, by frozen waves, found no imaginary mode at its own wavevectors."]}, "run_times": {"this_property": ["Drawing of randomly displaced supercells: 2 s on 4 vCPUs (AMD EPYC).", "r²SCAN single point, 52 runs: from 8 s (69 atoms, 2 k-points) to 4.3 min (69 atoms, 12 k-points) on 16 vCPUs, summing to 41 min.", "r²SCAN DFPT permittivity and Born charges with their ground state (23 atoms, 3×3×3 k-mesh, further k-points of its own for the field's response): 2.0 min on 16 vCPUs (Intel Xeon).", "phono3py and FourPhonon, phonon Boltzmann transport with three-phonon scattering and randomly sampled four-phonon processes, after a fit of force constants to given forces (23 atoms, 343 three-phonon q-points): 1.9 min on 16 vCPUs (AMD EPYC).", "Together these used 12 vCPU-hours."]}}